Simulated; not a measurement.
{"formula": "AuV2O6", "space_group": "Ibam", "property": "band gap", "method": {"name": "HSE06, without phonons or spin–orbit coupling, but for the values that name the coupling", "program": "dft", "known_error": "We have no test on such magnets, and in our tests on 44 magnetic insulators of 3d metals HSE06 missed the measured gap by 0.7 eV on average."}, "notes": ["HSE06's band edges were sought on its k-mesh, at points where the ground state's bands lie at or near their edges, and where its own levels pointed to a narrower gap. So a place that symmetry doesn't fix is usually taken from those bands, and is only rough.", "That is with the moments along c, and is only an estimate, since a magnet's band edges may be other states in the two methods.", "Coordinates of k are in the reciprocal axes of the conventional cell.", "The remaining notes are on the crystal's structure and ground state.", "r²SCAN+U can choose the wrong magnetic order, or give one to a crystal that really has none."], "structure": {"cell": {"a": 5.836, "b": 13.86, "c": 6.591}, "sites": [["Au", "4a", 0, 0, 0.25], ["V", "8j", 0.2412, 0.3216, 0], ["O", "8j", 0.0205, 0.7428, 0], ["O", "16k", 0.2388, 0.1107, 0.2906]], "relaxed_in": "r²SCAN+U (U = 1 eV on V)", "starting_structure": "a calculated one from the Alexandria database"}, "values": {"band_gap_eV": 1.63, "gap_type": "indirect", "valence_top_at": "near k = (0, 0, 0.61)", "conduction_bottom_at": "Γ", "least_direct_gap_eV": 1.72, "least_direct_gap_at": "zone-boundary point k = (0, 0.5, 0.5)", "band_gap_with_spin_orbit_eV": 1.5, "sizes_of_the_largest_moments_within_atomic_spheres_μB": {"Au": 0.45}}, "ground_state": {"method": "r²SCAN+U", "program": "dft", "energy_above_hull_meV_per_atom": 107, "band_gap_eV": 0.6, "band_gap_with_spin_orbit_eV": 0.47, "magnetic_order": "antiferromagnetic"}, "notes_on_the_results": {"notes": ["The gap with spin–orbit coupling is HSE06's, less the 0.13 eV that the coupling takes from the gap in r²SCAN+U on this structure.", "The remaining notes are on the crystal's structure and ground state.", "Another structure of this formula, one built by analogy with a form of CuV₂O₆, in space group P-1, lies 54 meV per atom below the crystal."]}, "run_times": {"this_property": ["HSE06 single point with band energies (18 atoms, 32 k-points, bands at 5 k-points, spin-polarised): 92 s on 16 vCPUs (Intel Xeon)."]}}